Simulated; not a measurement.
{"formula": "SrMg30NiO32", "space_group": "P4/mmm", "property": "orbital make-up of the electronic states", "method": {"name": "r²SCAN+U (U = 2.4 eV on Ni), with Löwdin's projections of the states", "program": "our DFT code", "known_error": "In our tests on eleven compounds of Cr to Ni, VASP's U, which acts on other orbitals than our DFT code's, gave the d states 1 to 9 points more of the valence edge, in one made the lowest empty state another band's, and moved the d states' centre up by up to 0.4 eV and the anion's p down by up to 0.6 in the five where those were compared, while another choice of orbitals often changes a share by 10 to 60% of itself."}, "notes": ["Our DFT code projects the states on free atoms' orbitals, made orthogonal by Löwdin's method, and our own script averages over energy, so counts and shares are approximate.", "A shell's centre is the mean energy of the middle 80% of its filled states, over all its element's atoms, and its marks are the means around their 10% and 90% points. Its count includes its share of the bonds, so a formally empty shell has one too.", "What a shell has below the lowest energy that is counted, as in the 2s bands of N, O and F, is left out, so its count can be short.", "Energies are from the valence-band top, and states are counted down to −12 eV. A shell may have gaps between its marks, so its centre is a mean and needn't be a level. Weight in a distant band can pull a mark far out, and the centre too.", "The U lowers the filled states of the shell that it acts on and raises the empty ones, so these figures depend on its size.", "The shares of the highest filled and the lowest empty state are means over any states that are degenerate with them. Those within 0.3 eV can differ, since a flatter band nearby can outweigh that state.", "The rest of the states lies in shells that aren't named, such as most elements' outer s, or in no orbital, as between the atoms. Most metals' empty p shells aren't projected on, so their neighbours' counts and shares take in part of that weight.", "The empty d shell of Sr is projected on for the shares, and not for the counts.", "The d shell of Sr is wide enough to take in part of the neighbours' states, so its weight in the filled states can be too high.", "The remaining notes are on the crystal's structure and ground state.", "In our tests on oxides of divalent Mn or Ni, the gap in r²SCAN with a U was mostly too narrow, by up to 1.8 eV.", "r²SCAN+U can choose the wrong magnetic order, or give one to a crystal that really has none."], "caution": "The crystal's structure or ground state is in some doubt; see the notes after the results.", "values": {"filled_shells": {"Ni 3d": {"electrons_per_atom": 8.2, "centre_eV": -2.51, "lower_mark_eV": -4.9, "upper_mark_eV": -0.6}, "O 2p": {"electrons_per_atom": 5.5, "centre_eV": -2.26, "lower_mark_eV": -4.2, "upper_mark_eV": -0.9}}, "shares_within_0.3_eV_of_the_valence_band_top_percent": {"O 2p": 76, "Ni 3d": 20, "the rest": 3}, "shares_within_0.3_eV_of_the_conduction_band_bottom_percent": {"Ni 3d": 83, "O 2p": 13, "the rest": 4}, "shares_of_the_highest_filled_state_percent": {"O 2p": 78, "Ni 3d": 20, "the rest": 2}, "shares_of_the_lowest_empty_state_percent": {"Ni 3d": 83, "O 2p": 12, "the rest": 5}, "other_spins_edge_below_the_valence_band_top_eV": 0.49, "other_spins_edge_above_the_conduction_band_bottom_eV": 0.65, "top_and_bottom_have_opposite_spins": true}, "structure": {"cell": {"a": 8.492, "c": 8.493}, "sites": [["Sr", "1a", 0, 0, 0], ["Mg", "1b", 0, 0, 0.5], ["Mg", "1d", 0.5, 0.5, 0.5], ["Mg", "2e", 0, 0.5, 0.5], ["Mg", "2f", 0, 0.5, 0], ["Mg", "4j", 0.2557, 0.2557, 0], ["Mg", "4k", 0.2507, 0.2507, 0.5], ["Mg", "8s", 0.2552, 0, 0.255], ["Mg", "8t", 0.2511, 0.5, 0.25], ["Ni", "1c", 0.5, 0.5, 0], ["O", "2g", 0, 0, 0.2705], ["O", "2h", 0.5, 0.5, 0.2521], ["O", "4i", 0, 0.5, 0.2536], ["O", "4l", 0.2706, 0, 0], ["O", "4m", 0.2538, 0, 0.5], ["O", "4n", 0.2525, 0.5, 0], ["O", "4o", 0.2512, 0.5, 0.5], ["O", "8r", 0.2501, 0.2501, 0.2496]], "relaxed_in": "r²SCAN+U (U = 2.4 eV on Ni)", "starting_structure": "a calculated one from the Materials Project"}, "ground_state": {"method": "r²SCAN+U", "program": "our DFT code", "energy_above_hull_meV_per_atom": 43, "magnetic_order": "ferromagnetic", "kind_of_order_is_decided_in_this_method": false}, "notes_on_the_results": {"notes": ["The remaining notes are on the crystal's structure and ground state.", "The magnetic order is undecided, since the lowest states are too close to rank with confidence. The spins lie 8.5 Å or more apart and hardly couple, so they would be paramagnetic at all but the lowest temperatures.", "The gap depends on the order: in r²SCAN+U and on the same k-points, another state, with opposed spins and no net moment, has a gap that is 0.06 eV wider."]}, "run_times": {"this_property": ["Our DFT code, r²SCAN+U single point with density of states, 2 runs (64 atoms, 3×3×3 k-mesh, 7×7×7 k-mesh for the density of states, spin-polarised): 2.0 to 5.1 min each on 16 vCPUs.", "Of these, the runs added for the analysis of the shells (methods run: r²SCAN+U) used 81 vCPU-minutes.", "Of these, the runs added for the analysis of the band edges (methods run: r²SCAN+U) used 32 vCPU-minutes.", "A calculation may also rest on runs that weren't added for it."]}}